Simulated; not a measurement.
{"formula": "LaPd2SnSb", "space_group": "P4/nmm", "property": "Bader charges", "method": {"name": "r²SCAN, with Bader's analysis of the density", "program": "our DFT code", "known_error": "In our tests on over 100 crystals, our DFT code's and VASP's mean charges of an element differed by 0.01 e in the median, and by about 0.3 e at most, in perchlorates, where our DFT code's match a calculation with all the electrons."}, "notes": ["Sites are numbered by element in the order of the structure's list, and are given only where an element's atoms differ by 0.05 e or more.", "A Bader charge is not an oxidation state: in a salt it's usually smaller, and in an alloy it also counts how the atoms share the space.", "Our own script averages the atoms' charges, and gives any maximum of the density on a bond between two like atoms of a non-metal or metalloid to those atoms.", "Electrons between the atoms, as in an electride, count as an atom's unless the density has a maximum there.", "The values leave out spin–orbit coupling."], "values": {"mean_charges_e": {"La": 1.6, "Pd": -0.8, "Sn": 0.18, "Sb": -0.19}, "charges_of_unlike_sites_e": {"Pd1": -0.61, "Pd2": -0.99}, "mean_basin_volumes_Å3": {"La": 23.3, "Pd": 21.6, "Sn": 22.6, "Sb": 24.3}}, "structure": {"origin_choice": 2, "cell": {"a": 4.555, "c": 10.927}, "sites": [["La", "2c", 0.25, 0.25, 0.2386], ["Pd", "2a", 0.75, 0.25, 0], ["Pd", "2c", 0.25, 0.25, 0.6311], ["Sn", "2b", 0.75, 0.25, 0.5], ["Sb", "2c", 0.25, 0.25, 0.8695]], "relaxed_in": "r²SCAN", "starting_structure": "a calculated one from the Open Quantum Materials Database"}, "ground_state": {"method": "r²SCAN", "program": "our DFT code", "energy_above_hull_meV_per_atom": 5, "magnetic_order": "none"}, "run_times": {"this_property": ["Our DFT code, r²SCAN single point with Bader charges (10 atoms, 384 k-points): 22 s on 4 vCPUs (AMD EPYC)."]}}